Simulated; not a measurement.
{"formula": "Mg8Pt2Au", "space_group": "C2/m", "property": "optical response and colour of a metal", "method": {"name": "r²SCAN", "program": "dft", "known_error": "In our tests on 21 metals, its reflectance near 633 nm missed the measured one by 4 percentage points in the median, but by 19 to 28 in copper, TiN and AuAl₂, and in an earlier test by 38 in VN."}, "notes": ["The spectrum is that of independent particles, without local fields or spin–orbit coupling. The free electrons' damping isn't calculated, but taken as 0.1 eV. The transitions between bands are smeared by 0.1 eV, and their lifetimes, which would smooth peaks and dips, are left out.", "A reflectance is a flat surface's at normal incidence, and the colour is that of its mirror reflection in daylight. They and ε are means over polarisations. The film is free-standing and has that mean ε, and the sunlight is AM1.5G. The sphere is far smaller than the wavelength, and a value for a range is a mean over photon energy.", "The lowest plasmon is taken as the first energy at which ε₁ rises through zero with an ε₂ under 2, or under 5 if that zero is sharp. The strongest peak of energy loss can lie far higher. Over 8 eV ε₁ often grazes zero, so the plasmon can be many eV wide, and another zero could have counted. Its energy hasn't been tested against measurement."], "values": {"unscreened_plasma_energy_of_free_electrons_eV": 6.05, "least_unscreened_plasma_energy_over_polarisations_eV": 5.41, "polarisation_of_plasmon_and_onset": "in the direction in which the crystal conducts best", "lowest_plasmon_eV": 10.86, "interband_onset_eV": null, "reflectance_percent": {"450 nm": 71, "550 nm": 74, "633 nm": 74, "650 nm": 74}, "permittivity_at_633_nm": {"ε1": -17, "ε2": 16}, "interband_ε2": {"0.5 eV": 75, "0.75 eV": 49, "1 eV": 32, "1.25 eV": 29, "1.5 eV": 21, "2 eV": 15, "3 eV": 5.4, "5 eV": 2.9}, "plasmonic_quality_−ε1/ε2_at_633_nm": 1.1, "colour_CIELAB": {"L*": 89, "a*": -1, "b*": 2, "C*": 3}, "sunlight_absorbed_by_an_opaque_piece_percent": 24, "daylight_through_a_10_nm_film_percent": 28, "width_of_hyperbolic_range_eV": 0.0, "absorption_of_a_small_sphere_in_water_um2_per_um3": {"400 to 700 nm": 20, "700 to 1350 nm": 3.2}, "mean_interband_ε2_from_800_to_2500_nm": 38}, "structure": {"cell": {"a": 15.508, "b": 4.462, "c": 6.474, "beta": 111.71}, "sites": [["Mg", "4i", 0.1038, 0, 0.4506], ["Mg", "4i", 0.1696, 0, 0.9413], ["Mg", "4i", 0.3045, 0, 0.7139], ["Mg", "4i", 0.4755, 0, 0.2328], ["Pt", "4i", 0.3197, 0, 0.3172], ["Au", "2a", 0, 0, 0]], "relaxed_in": "r²SCAN", "starting_structure": "a calculated one from the Alexandria database"}, "ground_state": {"method": "r²SCAN", "program": "dft", "energy_above_hull_meV_per_atom": 24, "magnetic_order": "none"}, "notes_on_the_results": {"notes": ["The free electrons' plasma energy is 6.05 eV (6.4 at 3° from c, 6.2 along b and 5.4 nearly perpendicular to the bc plane). The plasmon is given for light polarised in the direction in which the crystal conducts best. With the transitions between bands, the lowest plasmon lies at 10.86 eV, where that polarisation's ε₁ rises through zero and ε₂, with the free electrons' part, is 1.2.", "Up to 8 eV, the mean ε₂ of the transitions between bands has a local peak of 6.6 at 3.6 eV. For light polarised in the direction in which the crystal conducts best, the ε₂ of the transitions between bands is already over 1 at 0.3 eV, the lowest energy that is looked at, so no onset is given. A clear window, in which it stays under 1 just above the plasmon, is looked for only where the plasmon lies under 5 eV.", "At 633 nm, depending on the polarisation, the reflectance runs from 71 to 77%, a contrast of 6 points.", "The absorption of a small sphere of it in water has no strong, clear peak between 0.5 and 5 eV, but rises to 173 μm² per μm³ by 5 eV. The sphere's plasmon needs ε₁ near −3.5 and a small ε₂."]}, "run_times": {"this_property": ["r²SCAN single point with independent-particle optics (11 atoms, 320 k-points, 80-point k-mesh for the optics, 141 bands, k·p interpolation between the k-points): 32 s on 16 vCPUs (AMD EPYC)."]}}